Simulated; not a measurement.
{"material": "A free film of rutile (P4₂/mnm) TiO2 with (001) faces, 10 layers of cations thick, in a 2×2 cell, at its crystal's own lattice, with 4 × (HCl taken up) on each face of the cell", "series": ["A free film of rutile (P4₂/mnm) TiO2 with (001) faces, 10 layers of cations thick, in a 2×2 cell, at its crystal's own lattice, with both faces ended alike. What changes is the ending."], "method": "Plane-wave PAW DFT in VASP 6.6.1, with static nuclei and a 600 eV cutoff, on a neutral periodic film of Ti40O80Cl8H8 with 14 Å of vacuum and a dipole correction. It was cut from the crystal's r²SCAN+rVV10 structure (indexed on a cell of 4.584, 4.584 and 2.951 Å at 90.0°, 90.0° and 90.0°), with a face of 9.168 × 9.168 Å at 90.0°. Energies are on a 1×1 k-mesh that is shifted off Γ. Levels are on a 2×2 one with Γ, which can miss a band's edge, and so are HSE06's energies, as differences from r²SCAN+rVV10's. One-shot HSE06 is HSE06's energy and levels on r²SCAN+rVV10's orbitals, without self-consistency. There is no vibrational energy, substrate or electrode. The learned potential PET-MAD, with an electrostatic term of ours, relaxed 763 arrangements of a face on 1 cut of the crystal, with the inside held, and then 48 whole films. With its steps, r²SCAN+rVV10 relaxed 5 structures, and this is the lowest that keeps the phase. The others ended +0.08, +0.10, +0.14 and +0.23 eV from it. No larger cell was searched, and no other phase unless the film fell into it. Its cations were cut only as they can be in the face's smallest cell. Every atom was free, with no symmetry. The other functionals' values are single points on that structure and on its crystal's. By our own marks, a film keeps its phase if at most a twentieth of its middle layers' bonds break, as few are new, and as vectors they lie within 0.35 Å of the crystal's on average. A bond that moves by over 1.2 Å counts as broken.", "known_errors": ["We have no measured energy for this sort of ending.", "The crystals' ionisation energies in HSE06, one-shot or self-consistent, against 9 from photoemission on oxides and GaN: 7% off on average (our mark is 10%), and 3 are too large in size; the changes between them are 71% off (mark 50%), and 24 of 27 go the right way. This missed our marks.", "A search with twice the effort, from another seed, found a lower form, by over 0.02 J/m², in 3 of 34 films with an ending or moved ions that keep their phase. The largest gain was 0.09 J/m², or 8% of their mean surface energy.", "The records give the forms so found, but a film with no such start may have missed as much.", "With hydrogen on the faces, the levels depend on which of several nearly tied arrangements is lowest. In 33 of our first 94 watered films with several forms, those within 0.1 eV of each other differed by over 0.5 eV in the vacuum's step, and by up to 1.9 eV, or 30% of an ionisation energy.", "In PBEsol, Quantum ESPRESSO's energies for each area differ from VASP's by 1.1% on average, in 82 of our bare films.", "On average over the 83 of our bare TiO2 films that had both, one-shot HSE06 differs from self-consistent HSE06 by 1.2% in the energy for each area, -0.04 eV (-0.4%) in the ionisation energy and +0.40 eV (+10.1%) in the gap.", "All these functionals put the anatase, brookite and α-PbO₂-type crystals under rutile, but calorimetry has the first two 27 and 7 meV per cation over it (Ranade et al., 2002), so comparisons of TiO2's phases are biased against rutile."], "thickness_at_the_crystal's_density_nm": 1.48, "r²SCAN+rVV10_phase": "Of the 144 bonds that its middle has as cut, it has broken 0, and it has made 0 new. As vectors they lie 0.12 Å from the crystal's. The coordination there is 5.8. So it keeps its phase.", "energies": {"about": "The film's energy over that of its crystal and the gases, for the area of its two faces, so it's their mean. The cell takes up 8 HCl, as free molecules at 0 K.", "surface_energy_J_per_m2": {"r²SCAN+rVV10": 0.289, "r²SCAN": 0.191, "PBEsol": 0.139, "LDA": 0.118, "one-shot HSE06": 0.145, "spread_as_percent_of_the_main_value": 59}, "the_compound's_usual_phase": "rutile (P4₂/mnm)", "the_film's_energy_over_that_phase's_crystal_and_the_gases_meV_per_cation": {"r²SCAN+rVV10": 75.8, "r²SCAN": 50.2, "PBEsol": 36.4, "LDA": 31.0, "one-shot HSE06": 37.9}, "coverage": "4.76 × (HCl taken up) per nm²", "energy_of_the_change_from_the_bare_film_eV": {"for": "each (HCl taken up)", "r²SCAN+rVV10": -1.811, "r²SCAN": -1.631, "PBEsol": -1.539, "LDA": -1.928, "one-shot HSE06": -1.535, "methods_agree_on_the_sign": "yes"}}, "r²SCAN+rVV10_stress": {"about": "The film's stress beyond its crystal's, as the mean of its two faces. It's positive where a face would shrink, and x is along the cell's first axis.", "surface_stress_N_per_m": {"xx": -1.58, "yy": -1.59, "xy": 0.03}}, "levels_eV": {"the_top's_vacuum_over_the_bottom's": {"r²SCAN+rVV10": -0.02, "r²SCAN": -0.02, "PBEsol": -0.02, "LDA": -0.02}, "about_the_edges": "Against the vacuum beside each face. The film's own edges are its last filled and first empty levels, wherever in the film they lie. The crystal's edges are those of the bulk, placed by the mean potential at the middle layers' cations, so they leave out surface states and confinement.", "the_film's_own_edges": {"r²SCAN+rVV10": {"top": {"ionisation_energy": 8.01, "electron_affinity": 5.62}, "bottom": {"ionisation_energy": 8.03, "electron_affinity": 5.64}, "gap": 2.39}, "one-shot HSE06": {"top": {"ionisation_energy": 8.63, "electron_affinity": 4.73}, "bottom": {"ionisation_energy": 8.65, "electron_affinity": 4.75}, "gap": 3.9}}, "the_crystal's_edges": {"r²SCAN+rVV10": {"top": {"ionisation_energy": 8.0, "electron_affinity": 5.79}, "bottom": {"ionisation_energy": 8.02, "electron_affinity": 5.8}, "gap": 2.22}, "one-shot HSE06": {"top": {"ionisation_energy": 8.68, "electron_affinity": 4.87}, "bottom": {"ionisation_energy": 8.7, "electron_affinity": 4.88}, "gap": 3.82}}, "change_in_the_crystal's_ionisation_energy_from_the_bare_film_as_the_faces'_mean": {"r²SCAN+rVV10": 2.05, "one-shot HSE06": 2.05, "methods_agree_on_the_sign": "yes"}}, "r²SCAN+rVV10_structure": {"about": "Coordinations are Hoppe's effective ones, with their weighted bond lengths. An anion's charge is Bader's, with its hydrogens'. A face's anions are those down to 1.2 Å under its outer layer of cations.", "space_group_within_0.05_A": "P2", "its_cut_leaves_two_like_faces": true, "the_crystal": {"coordination": 6.0, "bond_A": 1.954, "bader_charge_e": 2.37, "anions": ["16 O on 3 cations at 1.95 Å, -1.18 e"]}, "layers_of_cations_from_the_top": {"coordination": [4.7, 5.4, 5.6, 5.8, 5.8, 5.8, 5.8, 5.6, 5.4, 4.7], "bond_A": [1.959, 1.93, 1.939, 1.947, 1.948, 1.948, 1.946, 1.939, 1.93, 1.958], "bader_charge_e": [2.26, 2.35, 2.35, 2.36, 2.36, 2.36, 2.36, 2.35, 2.35, 2.25]}, "spacings_between_them_A": [1.206, 1.724, 1.268, 1.677, 1.286, 1.678, 1.267, 1.725, 1.206], "their_changes_from_the_crystal's_percent": [-18.2, 16.9, -14.1, 13.7, -12.8, 13.8, -14.1, 16.9, -18.3], "each_face's_anions_and_any_foreign_ones_inside": {"top": ["4 Cl on 1 cation at 2.27 Å, -0.59 e", "4 O on 2 cations at 1.81 Å, -1.06 e", "4 OH on 2 cations at 2.00 Å, -0.62 e"], "bottom": ["4 Cl on 1 cation at 2.27 Å, -0.59 e", "4 O on 2 cations at 1.81 Å, -1.06 e", "4 OH on 2 cations at 2.00 Å, -0.62 e"]}, "cell_A": [[9.168, 0.0, 0.0], [0.0, 9.168, 0.0], [0.0, 0.0, 31.3]], "fractional_positions": {"Cl": "0.1759 0.1778 0.7759; 0.6759 0.6778 0.7759; 0.3246 0.8237 0.7759; 0.8246 0.3238 0.7759; 0.0744 0.4279 0.2241; 0.5744 0.9279 0.2241; 0.4262 0.5737 0.2241; 0.9262 0.0737 0.2241", "H": "0.5978 0.4452 0.7413; 0.0979 0.9452 0.7413; 0.9024 0.5563 0.7412; 0.4024 0.0563 0.7412; 0.3486 0.8057 0.2588; 0.8486 0.3057 0.2588; 0.1520 0.1959 0.2588; 0.6520 0.6959 0.2588", "O": "0.5959 0.3911 0.7145; 0.0959 0.8912 0.7145; 0.9044 0.6103 0.7145; 0.4044 0.1103 0.7145; 0.1136 0.4093 0.7097; 0.6136 0.9093 0.7097; 0.8867 0.0923 0.7097; 0.3867 0.5923 0.7097; 0.1461 0.1476 0.6660; 0.6461 0.6476 0.6660; 0.8542 0.3539 0.6660; 0.3542 0.8539 0.6660; 0.3507 0.3375 0.6650; 0.8507 0.8375 0.6650; 0.1497 0.6639 0.6650; 0.6497 0.1639 0.6650; 0.1024 0.4052 0.6190; 0.3980 0.5963 0.6190; 0.8980 0.0963 0.6190; 0.6024 0.9052 0.6190; 0.4014 0.0970 0.6176; 0.9014 0.5970 0.6176; 0.0990 0.9045 0.6176; 0.5990 0.4045 0.6176; 0.3483 0.3475 0.5707; 0.1520 0.6540 0.5707; 0.6520 0.1540 0.5707; 0.8483 0.8475 0.5707; 0.6496 0.6542 0.5707; 0.1496 0.1542 0.5707; 0.8508 0.3473 0.5707; 0.3508 0.8473 0.5707; 0.0989 0.9033 0.5239; 0.5989 0.4033 0.5239; 0.4015 0.0982 0.5239; 0.9015 0.5982 0.5239; 0.4012 0.5980 0.5237; 0.9012 0.0980 0.5237; 0.0992 0.4036 0.5237; 0.5992 0.9036 0.5237; 0.3492 0.3478 0.4763; 0.8492 0.8478 0.4763; 0.1513 0.6538 0.4763; 0.6513 0.1538 0.4763; 0.1515 0.1532 0.4761; 0.6515 0.6532 0.4761; 0.3489 0.8484 0.4761; 0.8489 0.3484 0.4761; 0.0986 0.9040 0.4294; 0.5986 0.4040 0.4294; 0.4019 0.0977 0.4294; 0.9019 0.5977 0.4294; 0.1005 0.4043 0.4293; 0.6005 0.9043 0.4293; 0.3999 0.5973 0.4293; 0.8999 0.0973 0.4293; 0.3491 0.8473 0.3823; 0.8491 0.3473 0.3823; 0.6513 0.6544 0.3823; 0.1513 0.1544 0.3823; 0.6482 0.1552 0.3811; 0.3523 0.3463 0.3811; 0.8523 0.8463 0.3811; 0.1482 0.6552 0.3811; 0.6010 0.4140 0.3349; 0.1010 0.9140 0.3349; 0.3995 0.0877 0.3349; 0.8995 0.5877 0.3349; 0.3962 0.6039 0.3339; 0.8962 0.1039 0.3339; 0.6043 0.8978 0.3339; 0.1043 0.3978 0.3339; 0.3636 0.3425 0.2903; 0.8636 0.8425 0.2903; 0.6370 0.1591 0.2903; 0.1370 0.6591 0.2903; 0.3460 0.8600 0.2855; 0.8460 0.3600 0.2855; 0.6546 0.6416 0.2855; 0.1546 0.1416 0.2855", "Ti": "0.7683 0.2553 0.7083; 0.2321 0.2463 0.7083; 0.2683 0.7553 0.7083; 0.7321 0.7463 0.7083; 0.0158 0.5047 0.6697; 0.5158 0.0046 0.6697; 0.9845 0.9968 0.6697; 0.4845 0.4968 0.6697; 0.2576 0.2465 0.6146; 0.7576 0.7465 0.6146; 0.7426 0.2549 0.6146; 0.2426 0.7549 0.6146; 0.0022 0.4958 0.5741; 0.5022 0.9958 0.5741; 0.9983 0.0058 0.5741; 0.4983 0.5058 0.5741; 0.2499 0.2498 0.5206; 0.2508 0.7520 0.5206; 0.7509 0.2520 0.5206; 0.7499 0.7498 0.5206; 0.9989 0.5025 0.4795; 0.4989 0.0025 0.4795; 0.0018 0.9992 0.4795; 0.5018 0.4992 0.4795; 0.2513 0.7457 0.4259; 0.7513 0.2457 0.4259; 0.2491 0.2559 0.4259; 0.7491 0.7559 0.4258; 0.0071 0.0033 0.3854; 0.5071 0.5033 0.3854; 0.9933 0.4984 0.3854; 0.4933 0.9984 0.3854; 0.2349 0.7546 0.3303; 0.7349 0.2546 0.3303; 0.2657 0.2471 0.3303; 0.7657 0.7471 0.3303; 0.9824 0.0053 0.2918; 0.4824 0.5053 0.2918; 0.5182 0.9964 0.2918; 0.0182 0.4964 0.2918"}}, "run_times": ["a search of the faces with the learned potential PET-MAD, 5 runs (30 to 136 atoms): 91 to 1,105 s each on 16 vCPUs (AMD EPYC, Intel Xeon).", "relaxations with the learned potential PET-MAD (136 atoms): 51 s on 8 vCPUs (AMD EPYC).", "a film's PBEsol single point in Quantum ESPRESSO (30 atoms): 217 s on 16 vCPUs (AMD EPYC).", "a crystal's PBEsol single point in Quantum ESPRESSO (6 atoms): 32 s on 8 vCPUs (AMD EPYC)."]}